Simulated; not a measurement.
{"formula": "RbNdP4O12", "space_group": "C2/c", "property": "vacancy", "of": {"defect": "P vacancy", "site": ["P", "8f", 0.2167, 0.477, 0.441], "charge": 0}, "method": {"name": "r²SCAN supercell, relaxed in a fixed cell", "program": "our DFT code", "known_error": "In 25 pure metals the vacancy's energy was 0.3 eV from the measured one on average and up to 1.1 eV off, and five vacancies other than O's in compounds with a gap were 0.2 to 1.1 eV too low; no alloy or metallic compound was checked, and of magnetic compounds only two oxides, whose O vacancies were 0.3 and 0.9 eV too high."}, "notes": ["It is in a supercell of 108 atoms that repeats every 11.9 Å.", "The 4f electrons of Nd are held in the core, so a vacancy's electrons or holes can't change their number here. If they do in the real crystal, the vacancy takes less energy.", "In the compound the chemical potential of P is at most its element's, and wherever it is lower, the vacancy costs less by as much.", "Only the neutral defect was calculated, though in a crystal with a gap a charged one may cost less.", "An element's sites are numbered in the order in which the structure lists them.", "The remaining notes are on the crystal's structure and ground state.", "Nd is calculated as trivalent, with its 4f electrons held in the core, so their moment and levels are left out. Its PAW file is pslibrary's, regenerated with an added f projector that was set by agreement with VASP.", "The gap in r²SCAN is usually too narrow, but the 4f levels that are left out, above all Pr's and Tb's, can really lie inside a wide gap, and make the real one narrower still."], "values": {"formation_energy_with_its_atom_put_in_its_element_eV": 10.57, "the_same_with_no_atom_moved_eV": 15.8, "element_as": "black P (space group Cmce; measured enthalpies usually start from red P or else from white P, which lies higher)", "change_of_net_moment_without_4f_moments_muB": 1.0}, "structure": {"cell": {"a": 7.905, "b": 12.802, "c": 10.685, "beta": 110.98}, "sites": [["Rb", "4e", 0, 0.1868, 0.25], ["Nd", "4e", 0, 0.8783, 0.25], ["P", "8f", 0.0388, 0.3339, 0.9922], ["P", "8f", 0.2167, 0.477, 0.441], ["O", "8f", 0.0624, 0.2528, 0.6064], ["O", "8f", 0.0674, 0.4316, 0.9098], ["O", "8f", 0.0977, 0.3753, 0.4376], ["O", "8f", 0.1488, 0.0089, 0.4208], ["O", "8f", 0.2066, 0.3037, 0.1049], ["O", "8f", 0.2234, 0.0318, 0.6749]], "relaxed_in": "r²SCAN", "starting_structure": "a measured one from the Crystallography Open Database"}, "ground_state": {"method": "r²SCAN", "program": "our DFT code", "energy_above_hull_meV_per_atom": 0, "magnetic_order_without_4f_moments": "none"}, "notes_on_the_results": {"notes": ["Of the sites that DFT relaxed, the cheapest is P2.", "Relaxing moves the nearest atoms: 4 O by between 0.44 Å inwards and 1.54 Å outwards. That counts only the distance from the site, and the whole move is up to 2.51 Å. The distances that shorten by 0.4 Å or more, to under 3.6 Å, are 1 O–O from 2.58 to 1.19 Å, 1 Nd–O from 4.28 to 2.58 Å, 1 O–Rb from 3.76 to 2.79 Å, 1 Nd–P from 3.69 to 3.15 Å, 1 O–Rb from 3.78 to 3.07 Å, 1 O–Rb from 4.46 to 3.39 Å and 20 more, which may include new bonds. Further out, 2 O move by 0.8 to 1.5 Å.", "Some of its spins oppose each other, with up to 0.4 μB on one atom. The crystal's gap in r²SCAN is 6.24 eV, and the vacancy leaves 2.0 electrons in it, about 0.3 eV above the valence band, and 2.0 electrons in it, about 0.7 eV above the valence band, and 1.0 empty states in it, about 1.4 eV above the valence band, and 2.0 empty states in it, about 2.4 eV above the valence band. Further filled levels lie up to about 0.2 eV above the valence band.", "A learned potential (PET-OMat) gave DFT its first guesses. It also pushed the atoms around this vacancy to look for other minima, and the lowest that it reached in that way led DFT to the same energy as another starting structure. 20 further starting structures for DFT had a new bond or two between the vacancy's anions, or one anion moved into the empty site. Those gave no clearly lower form. Also relaxed: P2 from the undistorted crystal, 0.19 eV higher (its largest move is O's 2.02 Å, its shortest new contact is O–O at 1.19 Å and its highest filled level lies about 1.0 eV above the valence band); P1 from a starting structure with bonded anions, 0.25 eV higher (its largest move is O's 1.08 Å, its shortest new contact is O–O at 1.20 Å and its highest filled level lies about 0.9 eV above the valence band); P1 from a starting structure with an anion in the empty site, 0.30 eV higher (its largest move is O's 2.46 Å, its shortest new contact is O–O at 1.32 Å and its highest filled level lies about 1.4 eV above the valence band); P1 from its first guess, 0.47 eV higher; P1 from a starting structure with bonded anions, 1.15 eV higher; P2 from a starting structure with bonded anions, 1.18 eV higher; P2 from a starting structure with bonded anions, 1.42 eV higher; P2 from a starting structure with bonded anions, 1.52 eV higher; P2 from a starting structure with an anion in the empty site, 1.74 eV higher; P1 from a starting structure with bonded anions, 1.93 eV higher; P2 from a starting structure with an anion in the empty site, 2.40 eV higher; P1 from a starting structure with an anion in the empty site, 2.41 eV higher; and 3 more."]}, "run_times": {"this_property": ["The learned potential PET-OMat, relaxations of a supercell with a vacancy (107 atoms, 2 defect positions): 4.3 min on 16 vCPUs (Intel Xeon).", "Our DFT code, r²SCAN relaxation in a fixed cell, 51 runs (4 k-points): from 43 s (107 atoms, 15 steps) to 4.8 min (107 atoms, spin-polarised, 29 steps) on 16 vCPUs, summing to 93 min.", "Our DFT code, r²SCAN single point, 52 runs: from 13 s (36 atoms, 48 k-points) to 1.9 min (107 atoms, 16 k-points, spin-polarised) on 16 vCPUs, summing to 32 min.", "Our DFT code, r²SCAN single point (36 atoms, 12 k-points): 14 s on 4 vCPUs (Intel Xeon).", "Together these used 35 vCPU-hours.", "Its runs, timed or not, include those on the perfect crystal, but not any shared ones behind its element's energy."]}}